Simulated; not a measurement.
{"formula": "EuNbO3", "space_group": "Imma", "property": "Mössbauer parameters", "of": {"nucleus": "151Eu"}, "method": {"name": "r²SCAN", "program": "dft", "known_error": "In our tests its isomer shifts missed 26 measured ones by 1.3 mm/s on average, of a range of 14."}, "notes": ["The parameters are for atoms at rest. Velocities are for the γ ray of 21.54 keV. The coupling is eQVzz, for the ground level's tabulated quadrupole moment Q of +903 mb (Stone, IAEA, INDC(NDS)-0833, 2021).", "The isomer shift is against EuF₃, from the density at the nucleus by a straight line that is fitted to the measured shifts of 26 sites. It spreads the shifts of Eu(II) about half as widely again as they are measured. For Eu(III) it has held only in oxides and a fluoride. Beside Cl and Br, r²SCAN left that ion partly divalent, and its shift 4 mm/s too low. We haven't compared this nucleus's calculated couplings with measured ones.", "Spin–orbit coupling is left out, which can move the gradients at and beside Eu. In our tests it moved some heavy elements' by next to nothing, and Bi's in Bi₂Se₃ by over half.", "The gradients are those of the magnetic state, whose order, uneven filling of the orbitals or slight distortion can give a site a gradient or an asymmetry that the structure's symmetry forbids.", "In a metal, Eu that is really trivalent or of intermediate valence can come out too nearly divalent, with a shift that is several mm/s too low.", "The remaining notes are on the crystal's structure and ground state.", "r²SCAN puts Eu's filled 4f levels too high, which narrows the gap of a compound of divalent Eu or closes it, and its volume can be 5% too small.", "Without a U, r²SCAN can turn an insulating oxide or halide with moments into a metal.", "r²SCAN can choose the wrong magnetic order in a metal."], "caution": "The crystal's structure or ground state is in some doubt; see the notes after the results.", "values": {"sites": {"Eu": {"isomer_shift_mm_per_s": -13.2, "quadrupole_coupling_mm_per_s": -7.91, "Vzz_1e21_V_per_m2": -6.3, "asymmetry": 0.48, "Vzz_axis": "along c (towards a neighbouring O)"}}}, "structure": {"cell": {"a": 5.668, "b": 7.99, "c": 5.722}, "sites": [["Eu", "4e", 0, 0.25, 0.4931], ["Nb", "4a", 0, 0, 0], ["O", "4e", 0, 0.25, 0.9363], ["O", "8g", 0.25, 0.0339, 0.25]], "relaxed_in": "r²SCAN", "starting_structure": "a measured one from the Crystallography Open Database"}, "ground_state": {"method": "r²SCAN", "program": "dft", "energy_above_hull_meV_per_atom": 22, "magnetic_order": "ferromagnetic", "kind_of_order_is_decided_in_this_method": false}, "notes_on_the_results": {"notes": ["No hyperfine field is given, since in our tests at Eu and Gd its contact part was 3 to 8 times the whole measured field.", "The remaining notes are on the crystal's structure and ground state.", "The magnetic order is undecided, since the lowest states are too close to rank with confidence."]}, "run_times": {"this_property": ["r²SCAN single point with electric field gradients, 2 runs (10 atoms, spin-polarised): 45 s (11×11×11 k-mesh) and 91 s (15×15×15 k-mesh) on 16 vCPUs (AMD EPYC)."]}}